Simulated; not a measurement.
{"formula": "Ni3Rh4", "space_group": "Immm", "property": "orbital make-up of the electronic states", "method": {"name": "r²SCAN, with Löwdin's projections of the states", "program": "our DFT code", "known_error": "In our tests on 61 crystals, our DFT code and VASP agreed within 0.05 eV on a centre and 1 point on a share nine times in ten, but another choice of orbitals often changes a share by 10 to 60% of itself, and typically moves a centre by 0.1 eV, or by 0.3 for an early metal's d and 0.7 for a metal's p."}, "notes": ["Our DFT code projects the states on free atoms' orbitals, made orthogonal by Löwdin's method, and our own script averages over energy, so counts and shares are approximate.", "A shell's centre is the mean energy of the middle 80% of its filled states, over all its element's atoms, and its marks are the means around their 10% and 90% points. Its count includes its share of the bonds, so a formally empty shell has one too.", "Energies are from the Fermi level, and states are counted down to −12 eV. A shell may have gaps between its marks, so its centre is a mean and needn't be a level. Weight in a distant band can pull a mark far out, and the centre too.", "Densities of states are of both spins, and are converged to about 5%, except beside narrow peaks and in dips. Those at the Fermi level are averaged over about 0.1 eV, so beside a steep edge they take in its tail.", "The rest of the states lies in shells that aren't named, such as most elements' outer s, or in no orbital, as between the atoms. Most metals' empty p shells aren't projected on, so their neighbours' counts and shares take in part of that weight.", "The remaining notes are on the crystal's structure and ground state.", "r²SCAN can give a metal moments that are too large, or that the real one lacks, and can choose the wrong order."], "caution": "The crystal's structure or ground state is in some doubt; see the notes after the results.", "structure": {"cell": {"a": 2.635, "b": 3.674, "c": 18.327}, "sites": [["Ni", "2a", 0, 0, 0], ["Ni", "4i", 0, 0, 0.1396], ["Rh", "4i", 0, 0, 0.2859], ["Rh", "4i", 0, 0, 0.4286]], "relaxed_in": "r²SCAN", "starting_structure": "a calculated one from the Alexandria database"}, "values": {"filled_shells": {"Ni 3d": {"electrons_per_atom": 8.7, "centre_eV": -2.26, "lower_mark_eV": -4.3, "upper_mark_eV": -0.7}, "Rh 4d": {"electrons_per_atom": 8.2, "centre_eV": -3.04, "lower_mark_eV": -5.3, "upper_mark_eV": -0.6}}, "states_at_the_fermi_level_per_eV_per_atom": 1.13, "mean_states_per_eV_per_atom_in_ranges_from_the_fermi_level": {"−1.5 to 0 eV": 1.58, "−0.3 to 0 eV": 1.24, "0 to 0.3 eV": 1.13, "0 to 1.5 eV": 0.86}, "shares_at_the_fermi_level_percent": {"Rh 4d": 61, "Ni 3d": 33, "the rest": 6}, "states_at_the_fermi_level_per_eV_per_atom_of_its_element": {"Ni 3d": 0.88, "Rh 4d": 1.2}}, "ground_state": {"method": "r²SCAN", "program": "our DFT code", "energy_above_hull_meV_per_atom": 39, "magnetic_order": "ferromagnetic"}, "notes_on_the_results": {"notes": ["Within 1.5 eV of the Fermi level the density of states, per eV and atom and averaged over about 0.1 eV, is highest (2.04) at the lower end of that range. Within 1.5 eV of the Fermi level it is lowest (0.31) at +1.45 eV.", "The remaining notes are on the crystal's structure and ground state.", "Another structure of this formula, one from Alexandria in space group Cm, lies 8 meV per atom below the crystal.", "The ground state leaves out spin–orbit coupling, which is strong on Rh, and can change or remove the moments, and with them the order and any gap."]}, "run_times": {"this_property": ["Our DFT code, r²SCAN single point with density of states (7 atoms, 14×14×14 k-mesh, 25×25×25 k-mesh for the density of states, spin-polarised): 2.5 min on 16 vCPUs (AMD EPYC)."]}}